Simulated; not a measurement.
{"material": "amorphous Si₅₄B₂₃Ca₁₈Al₅ oxide", "family": "silicate glasses and oxynitrides", "design": {"base": "Si", "second": "B", "second_percent": 23, "third": "Ca", "third_percent": 18, "fourth": "Al", "fourth_percent": 5, "nitrogen": 0}, "nominal_atomic_percent": {"Al": 1.87, "B": 8.58, "Ca": 6.72, "O": 62.69, "Si": 20.15}, "method": "One cell of this glass, which learned potentials quenched from the melt and DFT then relaxed. One cell's values scatter about the glass's. Springs kept the hot anions from pairing. So fast a quench leaves more disorder than a real glass has, and the composition may really crystallise or unmix. VASP then calculated the cells in r²SCAN+rVV10 at one k-point, without spin. A cell counts as relaxed if no force is over 0.15 eV/Å. A learned potential proposes how the ions follow a strain or a field, and directions in which it slides are pinned. That can leave one cell's modulus a fifth too high. The moduli are Voigt's averages, an upper bound. Neighbours are counted within 1.32 times the cation's usual distance to its three nearest anions, and their means are over the cations. The mean bond length averages each kind of bond's median. The formation energy is from the elements' crystals and molecules, whose runs had their own cutoff and k-meshes, with no correction. The electrons' responses are plain r²SCAN's. The spectrum is of independent electrons on a finer mesh, with the empty bands raised by HSE06's shift. Tauc's line is fitted where α is 30,000 to 200,000 per cm, and no gap is given where it ends well below the cells' lowest transitions. The index is at 633 nm, from ε∞ in a finite field, with that spectrum's dispersion.", "check_against_measurements": {"summary": "Against measurements on dense films and bulk glasses of oxides and oxynitrides, this method's mean error, and its root-mean-square error in a change, were: density 1% low and 5% (45 cases); Young's modulus 18% low and 21% (29 cases); index 1% high and 3% (34 cases); dielectric constant κ 3% low and 37% (76 cases); Tauc gap 13% low and 23% (31 cases, and 1 with no value). Over amorphous materials of all sorts, they were 1% high and 2% for 50 bond lengths, and 1% high and 13% for 53 coordination numbers. No formation energy or thermal conductivity was compared.", "properties": {"density": {"bar": "met", "least_change_taken_as_resolved": "12%"}, "Young's modulus": {"bar": "missed, with an error in a change of 21% (23% among films), against a bar of 11% and 64% for predicting no change", "least_change_taken_as_resolved": "26%"}, "refractive index": {"bar": "missed, with an error in a change of 4.1% among films, against a bar of 3.5% and 19% for predicting no change", "least_change_taken_as_resolved": "7%"}, "dielectric constant κ": {"bar": "missed, with an error in a change of 37% (45% among films), against a bar of 15% and 90% for predicting no change", "least_change_taken_as_resolved": "57%"}, "Tauc gap": {"bar": "missed, with an error in a change of 23%, against a bar of 9% and 39% for predicting no change", "least_change_taken_as_resolved": "26%"}, "mean bond length": {"bar": "missed, with an error in a change of 2.7% among films, against a bar of 2% and 22% for predicting no change", "least_change_taken_as_resolved": "4%"}, "mean coordination number": {"bar": "missed, with an error in a change of 13% (15% among films), against a bar of 10% and 69% for predicting no change", "least_change_taken_as_resolved": "17%"}}}, "atoms_in_the_cell": {"Al": 2, "B": 8, "Ca": 7, "O": 62, "Si": 20}, "density_g_per_cm3": 2.45, "youngs_modulus_gpa": 70.434, "mean_coordination": 4.324, "mean_bond_length_angstrom": 1.808, "formation_energy_ev_per_atom": -2.97, "bulk_modulus_gpa": 50.532, "shear_modulus_gpa": 27.78, "failures": [], "structure_from_the_learned_potential": {"cubic_cell_side_angstrom": 11.019, "positions_angstrom": {"Al": [[6.84, 1.61, 1.888], [8.331, 10.206, 6.433]], "B": [[4.186, 2.005, 5.66], [10.799, 8.69, 5.967], [9.94, 5.325, 2.763], [9.03, 3.366, 1.558], [7.468, 6.492, 5.952], [1.298, 8.024, 7.716], [2.429, 8.83, 2.219], [7.77, 7.402, 3.825]], "Ca": [[1.531, 3.844, 4.585], [8.822, 7.88, 8.438], [7.038, 4.109, 4.035], [1.083, 0.376, 7.076], [8.123, 6.799, 1.103], [0.761, 9.61, 0.246], [5.055, 8.603, 0.336]], "O": [[7.756, 6.161, 3.283], [8.059, 8.534, 3.053], [7.343, 8.905, 0.618], [6.301, 5.55, 5.688], [5.797, 10.477, 9.902], [8.693, 5.72, 5.973], [4.989, 9.145, 5.129], [3.483, 6.42, 10.018], [3.136, 9.086, 3.364], [4.866, 7.108, 3.478], [7.613, 0.099, 2.198], [5.88, 1.574, 0.449], [3.478, 2.764, 1.904], [0.149, 0.083, 1.723], [0.334, 5.297, 8.928], [4.106, 3.385, 8.559], [8.932, 3.04, 5.556], [1.722, 1.738, 0.22], [4.47, 6.204, 7.608], [0.951, 2.694, 2.438], [5.798, 2.182, 3.189], [10.967, 8.16, 4.738], [3.303, 6.194, 1.601], [7.466, 9.633, 7.998], [5.359, 2.628, 6.342], [3.783, 1.015, 9.866], [5.619, 9.43, 2.509], [3.713, 2.936, 4.55], [1.119, 6.691, 0.046], [2.651, 8.198, 8.199], [1.488, 6.014, 4.022], [2.866, 9.12, 0.979], [2.196, 4.389, 7.161], [5.167, 8.264, 8.993], [0.864, 9.095, 6.782], [5.013, 4.601, 2.917], [1.166, 8.283, 2.398], [6.401, 4.351, 8.063], [9.546, 6.794, 10.303], [9.529, 4.68, 1.613], [6.135, 1.803, 8.836], [1.704, 2.244, 8.693], [1.376, 10.843, 9.415], [1.172, 6.799, 6.961], [9.549, 8.9, 6.507], [9.866, 1.494, 3.632], [7.524, 7.631, 5.146], [10.05, 4.576, 3.927], [10.35, 6.608, 2.652], [3.052, 1.924, 6.602], [2.078, 4.316, 0.345], [9.807, 2.336, 1.14], [9.526, 0.483, 6.22], [10.927, 4.574, 6.376], [0.454, 2.032, 5.606], [4.461, 0.708, 5.158], [0.301, 7.957, 8.886], [5.826, 6.491, 1.064], [7.126, 6.825, 7.408], [7.765, 3.152, 1.956], [5.034, 10.39, 7.352], [6.974, 10.784, 5.547]], "Si": [[5.914, 9.681, 8.486], [2.035, 2.936, 1.219], [5.403, 10.58, 5.759], [2.17, 1.127, 9.834], [4.471, 3.051, 3.118], [5.549, 2.981, 7.909], [10.72, 1.49, 2.227], [4.671, 8.701, 3.637], [5.39, 1.037, 10.077], [2.523, 5.883, 0.232], [9.95, 1.707, 5.244], [2.771, 3.012, 7.761], [3.864, 7.274, 8.662], [4.822, 6.079, 2.223], [7.249, 9.574, 2.075], [0.892, 5.314, 7.409], [5.956, 5.69, 7.272], [0.042, 6.63, 9.848], [0.61, 7.233, 3.548], [9.602, 4.531, 5.501]]}}, "structure_relaxed_by_dft": {"cubic_cell_side_angstrom": 11.02, "positions_angstrom": {"Al": [[6.844, 1.601, 1.895], [8.334, 10.209, 6.442]], "B": [[4.189, 2.01, 5.649], [10.788, 8.693, 5.969], [9.941, 5.327, 2.773], [9.037, 3.358, 1.567], [7.463, 6.492, 5.943], [1.285, 8.036, 7.718], [2.438, 8.838, 2.224], [7.782, 7.384, 3.813]], "Ca": [[1.534, 3.866, 4.593], [8.822, 7.889, 8.45], [7.026, 4.088, 4.064], [1.103, 0.388, 7.054], [8.115, 6.776, 1.095], [0.778, 9.603, 0.244], [5.048, 8.601, 0.335]], "O": [[7.778, 6.132, 3.284], [8.067, 8.504, 3.02], [7.338, 8.896, 0.599], [6.281, 5.553, 5.68], [5.779, 10.48, 9.904], [8.674, 5.704, 5.957], [5.008, 9.144, 5.138], [3.474, 6.423, 10.021], [3.151, 9.076, 3.372], [4.882, 7.099, 3.487], [7.625, 0.088, 2.189], [5.886, 1.569, 0.458], [3.478, 2.749, 1.892], [0.166, 0.077, 1.723], [0.367, 5.306, 8.955], [4.105, 3.4, 8.546], [8.926, 3.028, 5.552], [1.709, 1.752, 0.208], [4.467, 6.204, 7.61], [0.951, 2.694, 2.44], [5.795, 2.17, 3.191], [10.958, 8.173, 4.735], [3.304, 6.215, 1.609], [7.461, 9.64, 7.999], [5.364, 2.64, 6.334], [3.782, 1.043, 9.869], [5.63, 9.416, 2.51], [3.712, 2.94, 4.544], [1.116, 6.71, 0.064], [2.643, 8.194, 8.198], [1.49, 6.029, 4.023], [2.877, 9.126, 0.98], [2.191, 4.396, 7.145], [5.161, 8.268, 8.99], [0.85, 9.109, 6.79], [5.01, 4.592, 2.906], [1.169, 8.298, 2.402], [6.411, 4.356, 8.061], [9.539, 6.79, 10.304], [9.534, 4.673, 1.624], [6.132, 1.81, 8.84], [1.702, 2.251, 8.687], [1.393, 10.837, 9.409], [1.138, 6.809, 6.966], [9.531, 8.887, 6.509], [9.873, 1.484, 3.629], [7.523, 7.63, 5.13], [10.069, 4.574, 3.938], [10.352, 6.612, 2.657], [3.056, 1.927, 6.598], [2.078, 4.328, 0.358], [9.814, 2.327, 1.14], [9.539, 0.469, 6.208], [10.903, 4.573, 6.411], [0.452, 2.055, 5.608], [4.468, 0.71, 5.15], [0.291, 7.971, 8.9], [5.83, 6.488, 1.067], [7.129, 6.827, 7.406], [7.774, 3.135, 1.978], [5.026, 10.407, 7.355], [6.983, 10.793, 5.555]], "Si": [[5.905, 9.688, 8.487], [2.031, 2.938, 1.217], [5.409, 10.586, 5.759], [2.169, 1.133, 9.829], [4.467, 3.042, 3.109], [5.553, 2.988, 7.906], [10.731, 1.485, 2.227], [4.685, 8.692, 3.649], [5.388, 1.042, 10.083], [2.519, 5.898, 0.244], [9.954, 1.703, 5.24], [2.768, 3.02, 7.751], [3.859, 7.275, 8.661], [4.824, 6.077, 2.228], [7.255, 9.562, 2.063], [0.886, 5.318, 7.418], [5.954, 5.695, 7.268], [0.04, 6.64, 9.863], [0.606, 7.25, 3.55], [9.6, 4.522, 5.504]]}}, "run_times": ["melt and quench on the learned potential PET-MAD-S 1.6 (with VASP's single points, to correct its pressure), 6 runs (97 to 102 atoms): 6,339 to 12,872 s each on 4 vCPUs (AMD EPYC).", "r²SCAN+rVV10 relaxation in VASP, 6 runs (97 to 102 atoms): 319 to 1,397 s each on 16 vCPUs (AMD EPYC, Intel Xeon).", "r²SCAN response to a field in VASP, 4 runs (97 to 99 atoms): 1,101 to 1,791 s each on 16 vCPUs (AMD EPYC).", "r²SCAN+rVV10 force constants in VASP, 4 runs (97 to 99 atoms): 455 to 1,275 s each on 16 vCPUs (AMD EPYC, Intel Xeon).", "r²SCAN+rVV10 elastic constants in VASP, 5 runs (97 to 99 atoms): 723 to 1,128 s each on 16 vCPUs (AMD EPYC, Intel Xeon).", "HSE06 levels in VASP, 4 runs (97 to 99 atoms): 110 to 160 s each on 16 vCPUs (AMD EPYC, Intel Xeon).", "r²SCAN optical spectrum in VASP, 4 runs (97 to 99 atoms): 614 to 659 s each on 16 vCPUs (AMD EPYC).", "r²SCAN+rVV10 elastic constants in VASP, with no result: 894 s on 16 vCPUs (AMD EPYC)."]}